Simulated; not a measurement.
{"formula": "Zr3CSbN", "space_group": "P-3m1", "property": "plasma frequency and Fermi velocity", "method": {"name": "r²SCAN", "program": "The DFT code and BoltzTraP2 26.3.1", "known_error": "In our tests on 28 metals, its plasma frequencies missed the measured ones by 13% in the median and were mostly too high, most of all in the magnets Fe and FeSn, at 1.7 and 2.6 times the measured."}, "notes": ["BoltzTraP2 interpolated the bands from 347 irreducible k-points. The sums over the Fermi surface are at 300 K, without spin–orbit coupling. The plasma frequency is Drude's, unscreened. All electrons are taken to have one mean free path λ, which isn't calculated. Correlations that make electrons heavier are left out."], "values": {"plasma_frequency_eV": 4.26, "rms_fermi_velocity_1e5_m_per_s": 4.62, "resistivity_times_mean_free_path_1e-16_ohm_m2": 13.8, "lowest_plasma_frequency_eV": 3.75, "highest_plasma_frequency_eV": 4.49, "resistivity_times_mean_free_path_along_best_axis_1e-16_ohm_m2": 12.6, "resistivity_times_mean_free_path_along_worst_axis_1e-16_ohm_m2": 17.1}, "structure": {"cell": {"a": 3.385, "c": 19.225}, "sites": [["Zr", "1a", 0, 0, 0], ["Zr", "1b", 0, 0, 0.5], ["Zr", "2d", "1/3", "2/3", 0.1286], ["Zr", "2d", "1/3", "2/3", 0.3664], ["C", "2d", "1/3", "2/3", 0.5726], ["Sb", "2c", 0, 0, 0.2463], ["N", "2d", "1/3", "2/3", 0.9331]], "relaxed_in": "r²SCAN", "starting_structure": "a calculated one from the Open Quantum Materials Database"}, "ground_state": {"method": "r²SCAN", "program": "dft", "energy_above_hull_meV_per_atom": 115, "magnetic_order": "none"}, "notes_on_the_results": {"notes": ["The plasma frequency is 4.49 eV in the ab plane and 3.75 along c, with a root mean square of 4.26. On their own k-mesh, these sums have 0.52 states per eV and atom at the Fermi level.", "The resistivity times λ is 12.6 × 10⁻¹⁶ Ω m² in the ab plane and 17.1 along c, with a harmonic mean of 13.8."]}, "run_times": {"this_property": ["r²SCAN single point with band energies (12 atoms, 288 k-points, bands at 48 k-points): 19 s on 4 vCPUs (Intel Xeon).", "r²SCAN single point with band energies, 4 runs (12 atoms, 288 k-points): from 9 s (bands at 347 k-points) to 28 s (bands at 150 k-points) on 16 vCPUs, summing to 78 s.", "BoltzTraP2, band interpolation and Boltzmann transport, 3 runs (12 atoms, 9 bands): from 7 s (48 irreducible k-points) to 8 s (347 irreducible k-points) on 4 vCPUs (AMD EPYC), summing to 23 s.", "Together these used 24 vCPU-minutes."]}}